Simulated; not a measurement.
{"formula": "Fe2Pt", "space_group": "P6_3/mmc", "property": "magnetocrystalline anisotropy and orbital moments", "method": {"name": "r²SCAN with spin–orbit coupling, in the projected form, by second variation, summed by tetrahedra, without the spins' canting", "program": "dft", "known_error": "On 20 ferromagnetic metals in our tests, given their measured structures and orders, it had the measured easy direction for 16 and the anisotropy constant within a factor of two for 10, but another order can reverse its sign. r²SCAN has no unique form for spins that can tilt. On 60 random magnets with small cells, in the DFT code but with smearing, older PAW data and coarser k-meshes, the spin–orbit part in its multicollinear form, which we trust less, differed from the projected form's by a median of 21%, and had the other sign for 6."}, "notes": ["The anisotropy field is 2K/M, the magnetic hardness is √(K/μ₀M²), and the bound on the energy product is for a coercivity as large as that field.", "With so heavy an element, second variation can be a third off a self-consistent result.", "The anisotropy is for 0 K, and includes the dipolar energy. We haven't tested the orbital moments against measurements.", "An element's sites are numbered as they come in the structure.", "The remaining notes are on the crystal's structure and ground state.", "r²SCAN puts the magnetic metals Cr, Fe and Co too low in energy beside many of their compounds, so one that has been made can seem unstable, most of all where that element is among its competing phases.", "r²SCAN can give a metal moments that are too large, or that the real one lacks, and can choose the wrong order."], "structure": {"cell": {"a": 4.805, "c": 7.772}, "sites": [["Fe", "2a", 0, 0, 0], ["Fe", "6h", 0.1683, 0.3366, 0.25], ["Pt", "4f", "1/3", "2/3", 0.5603]], "relaxed_in": "r²SCAN", "starting_structure": "a calculated one from the Alexandria database"}, "values": {"anisotropy_constant_MJ_per_m3": 5.3, "anisotropy_energy_meV_per_magnetic_atom": 0.64, "easy_axis": "c", "direction_is_clear_of_the_k_point_error": true, "anisotropy_field_T": 7.5, "magnetic_hardness_parameter": 1.46, "bound_on_the_energy_product_kJ_per_m3": 623, "spin_magnetisation_T": 1.77, "orbital_moments_μB": {"spins along c": {"Fe1": 0.06, "Fe2": 0.062, "Pt": 0.073}, "spins along a": {"Fe1": 0.046, "Fe2": 0.064, "Pt": 0.085}}}, "ground_state": {"method": "r²SCAN", "program": "dft", "energy_above_hull_meV_per_atom": 121, "magnetic_order": "ferromagnetic"}, "notes_on_the_results": {"notes": ["Spin–orbit coupling is added to the collinear state by second variation. In r²SCAN the spin moments within atomic spheres are Fe1 2.68, Fe2 2.92, Pt 0.37 μB. The magnetic atoms are taken to be those of Fe1 and Fe2.", "The easy axis is c. Spins at right angles to it, along a, cost 0.64 meV per magnetic atom more, so K = 5.30 MJ/m³, to within about 0.17 from the k-points and how they are summed.", "In meV per magnetic atom, the energy along a less that along c is made of +0.61 from spin–orbit coupling in second variation with smearing, +0.04 from removing the smearing and +0.00 from the dipolar fields between the atoms (without a sample's shape). Half the change in each element's spin–orbit energy is Fe −0.04, Pt +0.58. That splits what two elements cause together equally between them, and would add up to the first part if second order were exact.", "Orbital moments are means over a site's atoms, projected on orthogonalised (Löwdin) atomic orbitals, in second variation, and positive where parallel to the atom's spin.", "The dipolar part is summed over the spin density of the run without spin–orbit coupling. It leaves out each atom's field on itself, taking an atom to be all the points that lie nearest to it.", "In its projected form, r²SCAN sees the spin density only along the direction that is being tested, so a tilt of the spins away from that direction has no exchange field. Symmetry lets the spins cant when they lie along some of these directions. The projected form leaves out the energy of that canting, which can exceed the whole anisotropy, and reverse its sign.", "The finest k-mesh has 8,640 points. The directions' energies are summed on it by tetrahedra, which have no smearing but converge more slowly with the k-mesh. The density, the spin and orbital moments and the elements' shares have a Gaussian smearing of 0.1 eV. The PAW data and the cutoff, of 627 eV, are the defaults of the DFT code.", "The remaining notes are on the crystal's structure and ground state.", "Another structure of this formula, one from Alexandria in space group I4_1/amd, lies 86 meV per atom below the crystal."]}, "run_times": {"this_property": ["r²SCAN single point (12 atoms, 320 k-points, spin-polarised): 34 s on 4 vCPUs (Intel Xeon).", "NumPy and SciPy, dipolar sum over the spin density: 9 s on 4 vCPUs (Intel Xeon).", "r²SCAN single point with force-theorem magnetic anisotropy, continued from the converged state, 2 runs (12 atoms, 320 k-points, spin-polarised): 5.3 min (2,560-point k-mesh for the non-self-consistent bands) and 11 min (8,640-point k-mesh for the non-self-consistent bands) on 4 vCPUs (Intel Xeon).", "Together these used 69 vCPU-minutes."]}}